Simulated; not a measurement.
{"formula": "LaSi2P6", "space_group": "Cmc2_1", "property": "surface energy and band edges", "of": {"face": "(1 3 0)", "terminations": ["P, with P at 0.14 Å and 3 P at 0.34 Å beneath it as cut", "3 P, with LaSiP2 at 0.27 Å, LaSiP at 0.61 Å, P at 0.87 Å, 3 P at 1.22 Å, P at 1.34 Å, LaP at 1.53 Å, P at 1.65 Å, LaSiP at 1.78 Å, Si2P2 at 1.97 Å, SiP at 2.25 Å, P at 2.42 Å, SiP at 2.53 Å, P at 2.67 Å, SiP3 at 2.99 Å, SiP3 at 3.39 Å, P at 3.71 Å, SiP at 3.86 Å, P at 3.96 Å, SiP at 4.13 Å, Si2P2 at 4.41 Å, LaSiP at 4.60 Å, P at 4.74 Å, LaP at 4.85 Å, P at 5.05 Å, 3 P at 5.16 Å, P at 5.51 Å, LaSiP at 5.77 Å, LaSiP2 at 6.12 Å, 3 P at 6.38 Å and P at 6.59 Å beneath it as cut"]}, "method": {"name": "r²SCAN on a slab, with HSE06 for the band edges that are marked so", "program": "dft", "known_error": "In our tests on ten faces, ionisation energies were on average 0.4 eV off in HSE06 and 0.8 in r²SCAN, and up to 1.1 and 1.7 too low (MgO), and seven faces' affinities 0.3 and 0.4 eV off on average, and up to 0.9 and 1.2; the surface energy is untested."}, "notes": ["The band edges given are the crystal's own.", "Broken Si–P and P–P bonds may be left dangling, and a face that rebonds can have a far lower energy and other band edges.", "The surface stress is rough: in our test on one face of a metal, it went from 0.8 to 1.9 N/m with the mesh and the thickness.", "The cut parts a slightly buckled plane of atoms, and a face that ends in the whole plane can have very different values.", "The slab's two sides differ, so its energy and stress are their means, and any pair of numbers is in the order of the terminations.", "The slab is bare and stoichiometric. A learned potential (PET-OMat) chose its cut and starting positions, from which r²SCAN relaxed it, with its middle held. A reconstruction may have been missed."], "caution": "Some of these results are doubtful; see the notes after them.", "values": {"mean_surface_energy_J_per_m2": 0.84, "ionisation_energy_eV": [5.04, 4.83], "electron_affinity_eV": [3.95, 3.74], "ionisation_energy_hse06_eV": [5.24, 5.02], "electron_affinity_hse06_eV": [3.79, 3.56], "work_function_eV": [4.71, 4.51], "mean_tensile_surface_stress_averaged_over_directions_N_per_m": 0.6, "outer_atoms_move_out_from_slab_middle_A": [{"P": -0.19}, {"P": -0.09}]}, "structure": {"cell": {"a": 10.183, "b": 28.373, "c": 10.474}, "sites": [["La", "4a", 0, 0.0413, 0], ["La", "4a", 0, 0.234, 0.4611], ["La", "4a", 0, 0.31, 0.9804], ["La", "4a", 0, 0.4187, 0.575], ["Si", "8b", 0.1608, 0.0807, 0.3981], ["Si", "8b", 0.1707, 0.4336, 0.2164], ["Si", "8b", 0.1712, 0.1785, 0.1899], ["Si", "8b", 0.1772, 0.1649, 0.8569], ["P", "4a", 0, 0.0429, 0.2981], ["P", "4a", 0, 0.0774, 0.7182], ["P", "4a", 0, 0.1554, 0.7239], ["P", "4a", 0, 0.2267, 0.1732], ["P", "4a", 0, 0.3173, 0.6979], ["P", "4a", 0, 0.3455, 0.3666], ["P", "4a", 0, 0.4257, 0.9362], ["P", "4a", 0, 0.4683, 0.113], ["P", "8b", 0.1537, 0.0478, 0.5964], ["P", "8b", 0.1553, 0.3547, 0.223], ["P", "8b", 0.1604, 0.458, 0.8238], ["P", "8b", 0.1653, 0.2669, 0.6898], ["P", "8b", 0.1995, 0.4707, 0.4014], ["P", "8b", 0.2035, 0.156, 0.3953], ["P", "8b", 0.2053, 0.1233, 0.0386], ["P", "8b", 0.2063, 0.2415, 0.8851]], "relaxed_in": "r²SCAN", "starting_structure": "a calculated one from the Materials Project", "slab": {"atoms": 216, "thickness_A": 20.8, "surface_cell": {"a": 10.47, "b": 20.85, "gamma": 90.0}}}, "ground_state": {"method": "r²SCAN", "program": "dft", "energy_above_hull_meV_per_atom": 0, "magnetic_order": "none"}, "notes_on_the_results": {"notes": ["Relaxing forms new Si–P bonds of 2.15 Å in place of severed ones.", "The slab has no gap, because its faces have states of their own or charge passes between them. Moments or a larger reconstruction could open a gap and lower the energy.", "HSE06 was run on a mesh that is coarse for a slab with no gap, so its band edges are less sure.", "The cut breaks 9.6 La–P (3.14 to 3.32 Å), 3.7 Si–P (2.24 to 2.28 Å) and 1.4 P–P (2.19 to 2.20 Å) bonds per nm², for the two new faces together.", "Another cut of this face gives 0.87 J/m².", "The remaining notes are on the crystal's structure and ground state.", "At its size, the gap in r²SCAN is typically 20 to 40% too narrow, by our tests, and can be under half the real one."]}, "run_times": {"this_property": ["The learned potential PET-OMat, first guess at the structure, which DFT may not use (72 atoms): 11 s on 4 vCPUs (Intel Xeon).", "The learned potential PET-OMat, screening and relaxations of candidate slabs, 7 runs: from 7 s (at most 128 atoms) to 5.8 min (at most 200 atoms, 1 face) on 16 vCPUs, summing to 18 min.", "r²SCAN relaxation in a fixed cell, 2 runs (4 k-points, cell with vacuum): 41 s (72 atoms, 6 steps) and 4.5 min (144 atoms, 9 steps) on 16 vCPUs.", "r²SCAN single point (72 atoms, 9 k-points, cell with vacuum): 70 s on 4 vCPUs (Intel Xeon 6975P-C).", "r²SCAN single point (72 atoms, 3×3×3 k-mesh): 4 s on one H100 GPU.", "r²SCAN single point, 3 runs: from 51 s (72 atoms, 24 k-points) to 3.8 min (72 atoms, 180 k-points) on 16 vCPUs (AMD EPYC), summing to 6.1 min.", "r²SCAN relaxation in a fixed cell, 8 runs (cell with vacuum): from 2.2 min (144 atoms, 2 k-points, 9 steps) to 7.5 min (216 atoms, 6 k-points, 7 steps) on 16 vCPUs (AMD EPYC), summing to 34 min.", "r²SCAN relaxation in a fixed cell, 2 runs (216 atoms, cell with vacuum): 5.0 min (8 k-points, 6 steps) and 10 min (12 k-points, 9 steps) on 32 vCPUs (AMD EPYC).", "r²SCAN single point, 25 runs: from 15 s (72 atoms, 4 k-points, cell with vacuum) to 6.0 min (144 atoms, 18 k-points, cell with vacuum) on 16 vCPUs (AMD EPYC), summing to 55 min.", "r²SCAN single point, 5 runs (216 atoms, cell with vacuum): from 5.2 min to 11 min (both of those: 18 k-points) on 32 vCPUs, summing to 40 min.", "r²SCAN single point with band energies, 5 runs: from 14 s (72 atoms, 6 k-points, bands at 1 k-point) to 10 min (216 atoms, 6 k-points, bands at 14 k-points, cell with vacuum) on 16 vCPUs (AMD EPYC), summing to 21 min.", "r²SCAN single point with band energies (216 atoms, 24 k-points, bands at 14 k-points, cell with vacuum): 13 min on 32 vCPUs (AMD EPYC).", "HSE06 single point with band energies (72 atoms, 6 k-points, bands at 3 k-points): 90 s on 32 vCPUs (AMD EPYC).", "HSE06 single point, 5 runs (cell with vacuum): from 96 s (72 atoms, 4 k-points) to 15 min (144 atoms, 4 k-points) on 16 vCPUs (AMD EPYC), summing to 44 min.", "Together these used 86 vCPU-hours and 4 s of an H100.", "These runs were for 7 cuts of its faces together."]}}